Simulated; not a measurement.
{"formula": "Zr6CBr12", "space_group": "R-3", "property": "spin–orbit splittings at the band edges", "method": {"name": "r²SCAN with spin–orbit coupling", "program": "dft", "known_error": "In our tests on 11 semiconductors with no atom heavier than tellurium, r²SCAN's split-off energies were typically 5% under the measured ones (in Carrier and Wei, arXiv:cond-mat/0403409), while its gaps are usually too narrow, and its spin splittings have had only one test against measurement (Sakano et al., arXiv:1205.3005)."}, "notes": ["The bands, and so the gap, were made self-consistent with spin–orbit coupling, with no atom moved.", "The crystal has an inversion, which with time reversal keeps every level twofold, so no band's spins are split.", "Coordinates of k are in the reciprocal axes of the conventional cell."], "caution": "The crystal's structure or ground state is in some doubt; see the notes after the results.", "values": {"r²SCAN_gap_without_the_coupling_eV": 0.5, "r²SCAN_gap_with_the_coupling_eV": 0.5, "valence_top_at": "near k = (0, 1, 0.04)", "conduction_bottom_at": "zone-boundary point k = (0.5, 0, 0.5)", "valence_spin_splitting_meV": 0, "valence_spin_splitting_coefficient_α_eV_Å": 0, "conduction_spin_splitting_meV": 0, "conduction_spin_splitting_coefficient_α_eV_Å": 0}, "structure": {"cell": {"a": 13.591, "c": 9.318}, "sites": [["Zr", "18f", 0.0423, 0.1503, 0.8609], ["C", "3a", 0, 0, 0], ["Br", "18f", 0.0199, 0.585, 0.665], ["Br", "18f", 0.0506, 0.1782, 0.3274]], "relaxed_in": "r²SCAN+rVV10", "starting_structure": "a guess, made by putting other elements into another crystal's structure, and relaxing or resizing it with learned potentials"}, "ground_state": {"method": "r²SCAN+rVV10", "program": "dft", "energy_above_hull_meV_per_atom": 28, "magnetic_order": "none"}, "notes_on_the_results": {"notes": ["Without the coupling, neither edge is a threefold level that lies clear of the other bands, so no split-off energy is given.", "The remaining notes are on the crystal's structure and ground state.", "At its size, the gap in r²SCAN+rVV10 is typically 20 to 40% too narrow, by our tests, and can be under half the real one."]}, "run_times": {"this_property": ["r²SCAN single point (19 atoms, 3×3×3 k-mesh): 7 s on 4 vCPUs (AMD EPYC).", "r²SCAN single point (19 atoms, 100 k-points): 10 s on 16 vCPUs (Intel Xeon).", "r²SCAN single point with band energies, 2 runs (19 atoms, 54 k-points): 10 s (bands at 22 k-points) and 15 s (bands at 46 k-points) on 16 vCPUs (Intel Xeon).", "r²SCAN+SOC single point with band energies (19 atoms, 28 k-points, with a search for the band edges over many further k-points): 34 s on 16 vCPUs (AMD EPYC).", "Together these used 19 vCPU-minutes."]}}